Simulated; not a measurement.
{"formula": "TlGd(SeO4)2", "space_group": "P-3m1", "property": "Bader charges", "method": {"name": "r²SCAN, with Bader's analysis of the density", "program": "our DFT code", "known_error": "In our tests on over 100 crystals, our DFT code's and VASP's mean charges of an element differed by 0.01 e in the median, and by about 0.3 e at most, in perchlorates, where our DFT code's match a calculation with all the electrons."}, "notes": ["Sites are numbered by element in the order of the structure's list, and are given only where an element's atoms differ by 0.05 e or more.", "A Bader charge is not an oxidation state: in a salt it's usually smaller, and in an alloy it also counts how the atoms share the space.", "Our own script averages the atoms' charges, and gives any maximum of the density on a bond between two like atoms of a non-metal or metalloid to those atoms.", "The values leave out spin–orbit coupling.", "The remaining notes are on the crystal's structure and ground state.", "The gap in r²SCAN is typically 20 to 30% too narrow, by our tests.", "r²SCAN can choose the wrong magnetic order, or give one to a crystal that really has none."], "caution": "The crystal's structure or ground state is in some doubt; see the notes after the results.", "structure": {"cell": {"a": 5.717, "c": 7.927}, "sites": [["Tl", "1a", 0, 0, 0], ["Gd", "1b", 0, 0, 0.5], ["Se", "2d", "1/3", "2/3", 0.2448], ["O", "2d", "1/3", "2/3", 0.0415], ["O", "6i", 0.178, 0.822, 0.3204]], "relaxed_in": "r²SCAN", "starting_structure": "a calculated one from the Open Quantum Materials Database"}, "values": {"mean_charges_e": {"Tl": 0.87, "Gd": 2.32, "Se": 3.04, "O": -1.16}, "charges_of_unlike_sites_e": {"O1": -1.07, "O2": -1.19}, "mean_basin_volumes_Å3": {"Tl": 30.4, "Gd": 14.9, "Se": 8.5, "O": 18.3}}, "ground_state": {"method": "r²SCAN", "program": "our DFT code", "energy_above_hull_meV_per_atom": 3, "magnetic_order": "ferromagnetic", "kind_of_order_is_decided_in_this_method": false}, "notes_on_the_results": {"notes": ["The basins leave out 7% of the cell, where the density is under 0.001 electrons per bohr³.", "The remaining notes are on the crystal's structure and ground state.", "The magnetic order is undecided, since the lowest states are too close to rank with confidence.", "The gap depends on the order: in r²SCAN and on the same k-points, another state, with opposed spins and no net moment, has a gap that is 0.10 eV wider."]}, "run_times": {"this_property": ["Our DFT code, r²SCAN single point with Bader charges (12 atoms, 288 k-points, spin-polarised): 31 s on 16 vCPUs (Intel Xeon)."]}}